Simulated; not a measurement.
{"formula": "CaAu2GeSe4", "space_group": "I222", "property": "band gap under pressure", "method": {"name": "r²SCAN+rVV10, from cells of slightly less and more volume with the shape and atoms relaxed, at 0 K", "program": "dft", "known_error": "In our tests of r²SCAN on nine mostly stiff crystals without moments, the gap's dE/d ln V was on average 1.0 eV from the measured one and its dE/dP 7 meV per GPa, though a soft crystal's error per GPa can be many times that."}, "notes": ["Its molecules, chains or layers are only weakly bound to one another, so the modulus, and any slope per GPa, is rough.", "The slopes leave out spin–orbit coupling, which can change them.", "The remaining notes are on the crystal's structure and ground state.", "The gap in r²SCAN+rVV10 is typically 20 to 30% too narrow, by our tests."], "caution": "Some of these results are doubtful; see the notes after them.", "structure": {"cell": {"a": 6.584, "b": 7.136, "c": 8.773}, "sites": [["Ca", "2a", 0, 0, 0], ["Au", "4h", 0.5, 0.2866, 0], ["Ge", "2d", 0, 0.5, 0], ["Se", "8k", 0.2004, 0.3049, 0.1622]], "relaxed_in": "r²SCAN+rVV10", "starting_structure": "a calculated one from the Alexandria database"}, "values": {"gap_slope_with_pressure_meV_per_GPa": -189, "gap_slope_with_log_volume_eV": 4.99, "least_direct_gap_slope_with_log_volume_eV": 4.96, "hydrostatic_bulk_modulus_GPa": 26.4}, "ground_state": {"method": "r²SCAN+rVV10", "program": "dft", "energy_above_hull_meV_per_atom": 68, "band_gap_eV": 1.14, "band_gap_with_spin_orbit_eV": 1.09, "magnetic_order": "none"}, "notes_on_the_results": {"notes": ["With 2% less and more volume (steps of 0.02 in ln V), and the shape and atoms relaxed, the pressure changes by +0.57 and −0.49 GPa, which is a bulk modulus of 26.4 GPa. Each 1% of volume changes a by 0.07%, b by 0.29% and c by 0.64%.", "The r²SCAN+rVV10 gap changes by −103 meV when squeezed and by +97 meV when stretched, so dE/d ln V is 4.99 eV and dE/dP is −189.2 meV per GPa.", "The least direct gap changes by −102 meV when squeezed and by +97 meV when stretched, so its dE/d ln V is 4.96 eV and its dE/dP is −187.9 meV per GPa.", "Its elastic constants didn't settle whether the structure is mechanically stable, and these results are for it with its symmetry kept."]}, "run_times": {"this_property": ["r²SCAN+rVV10 relaxation in a fixed cell, 8 runs (8 atoms, 192 k-points): from 8 s (1 step) to 17 s (4 steps) on 16 vCPUs (AMD EPYC), summing to 93 s.", "r²SCAN+rVV10 single point with band energies, 3 runs (8 atoms, 48 k-points, bands at 37 k-points): 14 to 17 s each on 4 vCPUs (AMD EPYC), summing to 46 s.", "Together these used 28 vCPU-minutes."]}}